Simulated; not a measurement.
{"step": "CH3CHCH2* → CH2CHCH2* + H*", "face": "Mo(110)", "about": "Part of a network of reactions for the thermal atomic layer deposition of Mo on itself. The slab was cut from the crystal at rev-vdW-DF2's lattice (a = 3.149 Å), and is 6.7 Å thick, with its lowest 50% of atoms held. In rev-vdW-DF2's tests of this slab with Cl, CO and an adatom, a finer k-mesh than the energies' moved an energy of adsorption by up to 0.03 eV (1.5%), a wider cell (where the site was the same) by 0.02 eV (0.8%), and more held layers by 0.02 eV (0.9%), where the percentages are of those energies' mean size. ", "method": "Plane-wave PAW DFT in our DFT code. rev-vdW-DF2 made the structures and vibrations, from starts that learned potentials proposed, and r²SCAN+rVV10, optB88-vdW and RPBE are single points on those structures. optB88-vdW is close kin to rev-vdW-DF2, so their agreement shows little, and RPBE has no dispersion, so it binds large fragments too weakly. A star marks what is adsorbed. Each fragment is alone in its cell on a clean face, where a film that grows is crowded and rough. Energies are electronic, with no zero-point energy unless they say so. The slab is Mo64, with its lowest 32 atoms held, in a cell of 1.12 nm² by 25 Å, with a dipole correction. Its k-mesh is 2×2 shifted for structures and 3×3 for energies, which are extrapolated from a Gaussian smearing of 0.2 eV. Each energy had a search for lower electronic states. rev-vdW-DF2's also tested for a magnet, and the other methods have spin only where it found one. Wavenumbers are with the slab held still, so by the reduced mass the stretch of a bond to one of its atoms is too low, by up to about half where that atom is much the lighter. Reactants and products are each at their lowest found, and apart, from runs that aren't among those timed here. Free molecules and solids were relaxed in rev-vdW-DF2 too, in cells and meshes of their own, and each method has one cutoff for them and the slab. Atoms count as bonded within 1.22 times the sum of their covalent radii plus 0.1 Å, and hollows of different stacking aren't told apart.", "search": "The learned potential PET-MAD began 18 scans and 40 guesses with the bonds half made, and refined the lowest, which it also tried at 24 other places. Another learned potential climbed from 32 copies of the lowest tops. DFT tried 4 of the lowest paths, and a lower one may exist. Moves between sites and conformers are taken to be faster than the step. One calculator jumped between all these structures, which is the likely cause of any warning on its trajectory's energy.", "known_errors": ["Against 15 barriers of small molecules on Ru, Rh, Ir and NiAl, derived from measurements (three are those of functionals that match molecular beams, one of them RPBE), the mean absolute error was 0.41 eV (46% of the mean size) in rev-vdW-DF2, 0.50 (55%) in r²SCAN+rVV10, 0.35 (39%) in optB88-vdW and 0.16 (18%) in RPBE. On average rev-vdW-DF2 put the 7 from the gas 0.56 eV (77%) too low, the 5 splittings on the surface 0.29 eV (31%) too low and the 3 recombinations 0.28 eV (22%) too high. In rev-vdW-DF2, 29 differences between them of over 0.2 eV (0.87 on average) were 58% off, and 86% had the right sign. So rev-vdW-DF2 missed our pass mark (0.2 eV and 25%, with differences under 50% off and 85% right in sign). RPBE met it. Trends between faces are barely tested. No measured case had a halogen, a precursor or a large ligand, or was on Mo or a silicide.", "A random 162 steps were searched again on PET-MAD alone, about three times as hard and from another seed. In rev-vdW-DF2 its top was over 0.1 eV lower (about 14% of a typical barrier) in 24, and that much higher in 11. Only 10 of the lower ones were converged saddles that lead to the products, and those were at most 0.5 eV lower.", "As a test of the program alone, VASP made r²SCAN+rVV10 single points on the same structures for 1099 steps of smaller fragments without spin. Its barriers differed from our DFT code's by a mean 0.004 eV (0.6% of their mean size), and by at most 0.03."], "outcome": "The top is a saddle that was converged on DFT's forces, with a negative curvature along its mode. DFT relaxations from its two sides gave the structures before and after it. Those could stop at 0.05 eV/Å, so either may be a shelf and no true minimum.", "top_above_the_reactants_eV": {"rev-vdW-DF2": 0.32, "r²SCAN+rVV10": 0.33, "optB88-vdW": 0.38, "RPBE": 0.44, "range": "0.12 eV, 33% of their mean size (0.06 eV without RPBE)"}, "top_above_the_free_molecule_eV": {"rev-vdW-DF2": -1.42, "r²SCAN+rVV10": -1.65, "optB88-vdW": -1.25, "RPBE": -0.28, "range": "1.37 eV, 119% of their mean size (0.40 eV without RPBE)", "signs": "agree"}, "reaction_energy_eV": {"rev-vdW-DF2": -0.69, "r²SCAN+rVV10": -0.79, "optB88-vdW": -0.61, "RPBE": -0.48, "range": "0.31 eV, 48% of their mean size (0.18 eV without RPBE)", "signs": "agree"}, "rates": {"about": "By transition-state theory, at kT/h over the highest in free energy of the top and the two sides, with no tunnelling, diffusion or count of equivalent paths. Where two fragments meet, a constant is per site, and is to be multiplied by both coverages. The adsorbate's atoms vibrate harmonically on a rigid slab, with imaginary modes and those under 50 cm⁻¹ raised to that, which understates the entropy of what is loosely bound.", "°C": [200, 300, 400], "forward": {"rev-vdW-DF2_zero_point_change_to_the_top_eV": -0.14, "rev-vdW-DF2_prefactor_over_the_top_at_300_°C_per_s": "4.0e+12", "log10_rate_constant_per_s": {"rev-vdW-DF2": [10.7, 11.0, 11.3], "r²SCAN+rVV10": [10.6, 11.0, 11.3], "optB88-vdW": [10.0, 10.5, 10.9], "RPBE": [9.3, 10.0, 10.4], "range": [1.4, 1.0, 0.9], "range_without_RPBE": [0.7, 0.5, 0.4]}}, "backward": {"rev-vdW-DF2_zero_point_change_to_the_top_eV": 0.0, "rev-vdW-DF2_prefactor_over_the_top_at_300_°C_per_s": "2.1e+13", "log10_rate_constant_per_s": {"rev-vdW-DF2": [2.5, 4.4, 5.8], "r²SCAN+rVV10": [1.4, 3.5, 5.1], "optB88-vdW": [2.8, 4.7, 6.0], "RPBE": [3.5, 5.3, 6.5], "range": [2.1, 1.8, 1.4], "range_without_RPBE": [1.4, 1.2, 0.9]}}, "from_the_gas": {"about": "Of an ideal gas that is trapped at every collision, and then either leaves or takes this step, on 15 sites a nm².", "collisions_per_site_and_s_at_10_Pa": [12000.0, 11000.0, 10000.0], "log10_chance_per_collision": {"rev-vdW-DF2": [0.0, 0.0, 0.0], "r²SCAN+rVV10": [0.0, 0.0, 0.0], "optB88-vdW": [0.0, 0.0, 0.0], "RPBE": [-0.7, -1.4, -1.8], "range": [0.7, 1.4, 1.8], "range_without_RPBE": [0.0, 0.0, 0.0]}}}, "in_rev-vdW-DF2": {"apart": {"CH3CHCH2*": "C to 3 Mo; H to 1 Mo (×2); C to 2 Mo", "CH2CHCH2*": "C to 2 Mo; H to 1 Mo (×2); C to 1 Mo; C to 3 Mo", "H*": "H to 3 Mo"}, "along_the_path": {"before": {"eV_against_the_top_on_the_structures_mesh": -0.28, "parting_C6–H8_Å": 1.14, "bonded": "C to 2 Mo; H to 1 Mo (×3); C to 3 Mo; C to 1 Mo"}, "top": {"eV_against_the_top_on_the_structures_mesh": 0.0, "parting_C6–H8_Å": 1.54, "bonded": "C to 2 Mo; C to 3 Mo; H to 1 Mo (×2); C to 1 Mo"}, "after": {"eV_against_the_top_on_the_structures_mesh": -0.51, "parting_C6–H8_Å": 2.56, "bonded": "C to 2 Mo; H to 1 Mo (×2); C to 3 Mo; C to 1 Mo; H to 3 Mo"}}, "at_the_top": {"bonds_to_the_slab_Å": {"C1–Mo(s)": [2.22, 2.5], "C4–Mo(s)": [2.38, 2.39, 2.69], "H5–Mo(s)": [2.08], "C6–Mo(s)": [2.35], "H8–Mo(s)": [1.81]}, "own_bonds_Å": {"C1–H2": 1.1, "C1–H3": 1.13, "C1–C4": 1.5, "C4–H5": 1.15, "C4–C6": 1.46, "C6–H7": 1.09, "C6–H9": 1.1}, "bader_charge_e": -0.88, "bader_charges_e": {"C1": -0.37, "H2": 0.04, "H3": -0.02, "C4": -0.31, "H5": -0.02, "C6": -0.12, "H7": 0.05, "H8": -0.17, "H9": 0.05}, "work_function_eV": {"clean": 4.84, "with_it": 4.27}, "d_band_centre_of_the_bonded_atoms_when_clean_eV": -0.21, "largest_move_of_a_slab_atom_Å": 0.15, "wavenumbers_cm-1": "956i 132 193 202 319 346 397 441 460 504 812 883 954 1006 1013 1072 1090 1191 1244 1330 1397 1687 2449 2657 2948 2994 3072", "structure_Å": "C1 0.00 0.00 1.92; H2 -0.46 -0.69 2.64; H3 -0.39 1.02 2.18; C4 1.50 0.01 1.86; H5 1.93 1.06 2.02; C6 2.36 -1.00 2.48; H7 3.27 -0.62 2.95; H8 3.00 -2.12 1.63; H9 1.84 -1.75 3.07; Mo(s) -0.07 -1.16 0.03; Mo(s) -1.01 1.39 0.09; Mo(s) 2.64 -1.16 0.14; Mo(s) 1.81 1.45 -0.02"}}, "notes": ["No barrier was sought between the gas and its adsorbed state."], "run_times": ["a search for a fragment's poses with the learned potential PET-MAD (73 atoms): 109 s on 16 vCPUs (AMD EPYC).", "a search for a step's saddles with the learned potential PET-MAD (73 atoms): 667 s on 16 vCPUs (AMD EPYC).", "rev-vdW-DF2 search for a saddle and its ends in our DFT code, with the learned potential PET-MAD choosing the steps, 2 runs (73 atoms): 377 to 1,076 s each on 16 vCPUs (AMD EPYC).", "rev-vdW-DF2 relaxation of a slab in our DFT code (64 atoms): 29 s on 16 vCPUs (AMD EPYC).", "rev-vdW-DF2 single point on a slab in our DFT code, with a search for lower electronic states, 3 runs (64 to 73 atoms): 20 to 339 s each on 16 vCPUs (AMD EPYC).", "r²SCAN+rVV10 single point on a slab in our DFT code, with a search for lower electronic states, 2 runs (64 to 73 atoms): 166 to 202 s each on 16 vCPUs (AMD EPYC).", "optB88-vdW single point on a slab in our DFT code, with a search for lower electronic states, 2 runs (64 to 73 atoms): 41 to 62 s each on 16 vCPUs (AMD EPYC).", "RPBE single point on a slab in our DFT code, with a search for lower electronic states, 2 runs (64 to 73 atoms): 45 to 66 s each on 16 vCPUs (AMD EPYC).", "searches for saddles and their ends with a learned potential, and not DFT (73 atoms): 12 s on one shared H100.", "rev-vdW-DF2 force constants of an adsorbate by finite differences in our DFT code, 2 runs (73 atoms): 444 to 854 s each on 16 vCPUs (AMD EPYC)."]}